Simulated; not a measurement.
{"formula": "TiAl", "space_group": "Pmma", "property": "magnetic ordering temperature, exchange couplings and magnons", "method": {"name": "r²SCAN linear response, with a classical Monte Carlo", "program": "The DFT code and UppASD 6.0.2"}, "notes": ["The spins are turned slightly, with all the electrons free to relax, and the energy is mapped on E = −Σ J e·e over pairs of unit vectors, so a positive J favours parallel spins.", "The model leaves out anisotropy, which can hold a collinear order against a small gain.", "The Curie–Weiss temperature is much rougher than an ordering temperature, and can have the wrong sign where couplings compete.", "A coupling's neighbours are the number of such pairs that an atom of its first site has, on average.", "The remaining notes are on the crystal's structure and ground state.", "r²SCAN can give a metal moments that are too large, or that the real one lacks, and can choose the wrong order."], "caution": "Some of these results are doubtful; see the notes after them.", "structure": {"cell": {"a": 4.564, "b": 2.884, "c": 4.914}, "sites": [["Ti", "2e", 0.25, 0, 0.162], ["Al", "2f", 0.25, 0.5, 0.659]], "relaxed_in": "r²SCAN", "starting_structure": "a calculated one from the Open Quantum Materials Database"}, "values": {"neel_temperature_K": null, "mean_field_temperature_K": null, "curie_weiss_temperature_K": 155, "model_keeps_the_order": false, "magnon_bandwidth_meV": null, "mean_spins_with_what_they_induce_μB": {"Ti": 0.86}, "chief_couplings": [{"pair": "Ti–Ti", "distance_Å": 2.78, "neighbours": 2, "spins": "parallel", "J_meV": 34.2}, {"pair": "Ti–Ti", "distance_Å": 2.88, "neighbours": 2, "spins": "opposed", "J_meV": -5.3}, {"pair": "Ti–Ti", "distance_Å": 4.01, "neighbours": 4, "spins": "opposed", "J_meV": -0.6}, {"pair": "Ti–Ti", "distance_Å": 4.03, "neighbours": 2, "spins": "opposed", "J_meV": -17.4}, {"pair": "Ti–Ti", "distance_Å": 4.56, "neighbours": 2, "spins": "parallel", "J_meV": 13.6}, {"pair": "Ti–Ti", "distance_Å": 4.91, "neighbours": 2, "spins": "opposed", "J_meV": 7.2}, {"pair": "Ti–Ti", "distance_Å": 5.7, "neighbours": 4, "spins": "parallel", "J_meV": -1.9}, {"pair": "Ti–Ti", "distance_Å": 7.03, "neighbours": 2, "spins": "parallel", "J_meV": -3.8}, {"pair": "Ti–Ti", "distance_Å": 7.03, "neighbours": 4, "spins": "opposed", "J_meV": 0.3}]}, "ground_state": {"method": "r²SCAN", "program": "dft", "energy_above_hull_meV_per_atom": 27, "magnetic_order": "antiferromagnetic"}, "notes_on_the_results": {"notes": ["In this calculation it is a metal.", "All of one atom's couplings add up to: Ti +108 meV. In such a sum each counts as positive where it favours this order. The model fades them out between 12 and 24 Å, and each sum is of the faded ones, though the chief couplings are given whole. In the model, parallel spins lie 34 meV per spin above this order, with the structure held.", "Cooled in UppASD, the model ends in a spiral or canted state, 3.4 meV per spin below this order. That gain is 5.9% of the cooled state's energy. In that state the Ti–Ti pairs at 2.88 Å that are opposed in this order have a mean cosine of −0.62, and the Ti–Ti pairs at 5.77 Å that are parallel in this order have a mean cosine of −0.22.", "In a classical Monte Carlo (UppASD) the cooled state orders at 242 K, against 443 K in mean field. Since that state isn't the collinear order that was calculated, neither of its temperatures is given as a value. Couplings from small turns may not hold so far from the calculated order, so they suggest only that turning some spins would lower it. Moments this small change their size as they turn, which the model leaves out, so the temperatures may be wrong by a factor of two or more.", "The response is on a k-mesh of 756 points, with a smearing of 0.1 eV.", "A metal's distant couplings converge slowly. In our test on 142 metals of up to 16 atoms, by the force theorem, a k-mesh 1.5 times as fine, with the couplings faded out by 36 Å, changed the mean-field temperature by a median 1%. It changed those stiffnesses and magnon speeds that we would give as values by a median 3%, and one in ten by over 14%, and it reversed the order's stability against small turns in 9 of the metals.", "The remaining notes are on the crystal's structure and ground state.", "The crystal lies 27 meV per atom above another structure of this formula, one from the Materials Project in space group P4/mmm."]}, "run_times": {"this_property": ["r²SCAN single point (8 atoms, 120 k-points, spin-polarised, light settings): 7 s on 4 vCPUs (AMD EPYC).", "r²SCAN single point with exchange couplings (8 atoms, 756 k-points, spin-polarised): 6.6 min on 8 vCPUs (Intel Xeon).", "UppASD, classical Heisenberg Monte Carlo temperature scan with the model's ground state (4 spins and 3,532 couplings per cell, supercells of some thousands of spins): 5.3 min on 4 vCPUs (AMD EPYC).", "Together these used 74 vCPU-minutes."]}}